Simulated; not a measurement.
{"formula": "Mg2CdZn2S5", "space_group": "I-4m2", "property": "orbital make-up of the electronic states", "method": {"name": "r²SCAN, with Löwdin's projections of the states", "program": "our DFT code", "known_error": "In our tests on 61 crystals, our DFT code and VASP agreed within 0.05 eV on a centre and 1 point on a share nine times in ten, but another choice of orbitals often changes a share by 10 to 60% of itself, and typically moves a centre by 0.1 eV, or by 0.3 for an early metal's d and 0.7 for a metal's p."}, "notes": ["Our DFT code projects the states on free atoms' orbitals, made orthogonal by Löwdin's method, and our own script averages over energy, so counts and shares are approximate.", "A shell's centre is the mean energy of the middle 80% of its filled states, over all its element's atoms, and its marks are the means around their 10% and 90% points. Its count includes its share of the bonds, so a formally empty shell has one too.", "In our tests against measurement (in arXiv:1505.05245 and arXiv:2007.11150), r²SCAN put the d states of Zn and Cd 1.6 to 3.2 eV too high.", "Energies are from the valence-band top, and states are counted down to −17 eV. A shell may have gaps between its marks, so its centre is a mean and needn't be a level. Weight in a distant band can pull a mark far out, and the centre too.", "The shares of the highest filled and the lowest empty state are means over any states that are degenerate with them. Those within 0.3 eV can differ, since a flatter band nearby can outweigh that state.", "The remaining notes are on the crystal's structure and ground state.", "The gap in r²SCAN is typically 20 to 30% too narrow, by our tests."], "caution": "Some of these results are doubtful; see the notes after them.", "structure": {"cell": {"a": 3.944, "c": 28.142}, "sites": [["Mg", "4e", 0, 0, 0.393], ["Cd", "2a", 0, 0, 0], ["Zn", "4e", 0, 0, 0.2041], ["S", "2c", 0, 0.5, 0.25], ["S", "4f", 0, 0.5, 0.0562], ["S", "4f", 0, 0.5, 0.6581]], "relaxed_in": "r²SCAN", "starting_structure": "a calculated one, made by putting other elements into a structure from the Materials Project or the Crystallography Open Database and relaxing it with the learned potential PET-OMat"}, "values": {"filled_shells": {"Cd 4d": {"electrons_per_atom": 10.0, "centre_eV": -7.36, "lower_mark_eV": -7.6, "upper_mark_eV": -6.9}, "Zn 3d": {"electrons_per_atom": 10.0, "centre_eV": -5.71, "lower_mark_eV": -6.0, "upper_mark_eV": -5.0}, "S 3p": {"electrons_per_atom": 5.3, "centre_eV": -1.92, "lower_mark_eV": -4.3, "upper_mark_eV": -0.6}}, "shares_within_0.3_eV_of_the_valence_band_top_percent": {"S 3p": 91, "Zn 3d": 5, "Cd 4d": 1, "the rest": 3}, "shares_within_0.3_eV_of_the_conduction_band_bottom_percent": {"S 3p": 8, "the rest": 92}, "shares_of_the_highest_filled_state_percent": {"S 3p": 92, "Zn 3d": 5, "Cd 4d": 2, "the rest": 2}, "shares_of_the_lowest_empty_state_percent": {"S 3p": 3, "the rest": 97}}, "ground_state": {"method": "r²SCAN", "program": "our DFT code", "energy_above_hull_meV_per_atom": 26, "magnetic_order": "none"}, "notes_on_the_results": {"notes": ["The rest of the states lies in shells that aren't named, such as most elements' outer s, or in no orbital, as between the atoms. At the conduction-band bottom it is so large that the named shells are a poor description. Most metals' empty p shells aren't projected on, so their neighbours' counts and shares take in part of that weight."]}, "run_times": {"this_property": ["Our DFT code, r²SCAN single point with density of states (10 atoms, 7×7×7 k-mesh, 14×14×14 k-mesh for the density of states): 38 s on 16 vCPUs (Intel Xeon)."]}}